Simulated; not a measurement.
{"property": "core-level binding energies and their shifts (XPS)", "surface": "bare CoSi₂(111), ending in a Si–Co–Si trilayer", "species": "AlMe2(OiPr) (isopropoxodimethylaluminium), after a reaction on the surface. It is split into C4H10AlO (bonded to the surface's Co and Si) and CH3 (bonded to the surface's Si). Within the adsorbate 1 Al–C bond opened.", "structure_from": "r²SCAN+rVV10 in our DFT code relaxed it, after a search with a learned potential. That search was for the whole adsorbate and met this product on the way, so other products may lie lower, and the barrier to it wasn't calculated. In that functional it lies at -3.21 eV from the clean slab and the free adsorbate.", "series": ["Core levels of the products of the adsorption of compounds of Al on bare CoSi₂(111), ending in a Si–Co–Si trilayer, changing the ligands", "Core levels of the products of the adsorption of AlMe2(OiPr) on bare silicides and aluminides, changing the compound"], "slab": "The slab was cut from the bulk crystal, with 3 Si–Co–Si trilayers. The lowest is held at the bulk's places. Here its cell has 54 Si, 27 Co, Al, 5 C, 13 H and O in all, on 1.10 nm², which makes 0.91 of the added species per nm².", "definition": "A binding energy is the energy that takes one electron out of that atom's core shell, with the other electrons relaxed and the nuclei held, as in the main line of an X-ray photoelectron spectrum (XPS). It counts from the Fermi level. For a shift from a gas, the clean face's work function is added. A shift is this line less the other, so that a positive one is a higher binding energy. Its initial-state part is the change in the depth of the shell's Kohn–Sham level without a hole, and its final-state part is the rest, which is negative where the hole is better screened. Satellites, multiplets and vibrations are left out.", "method": "Plane-wave PAW DFT in VASP 6.6.1, in r²SCAN, RPBE and PBEsol, all on that one structure, with a cutoff of 450 eV, real-space projectors, Gaussian smearing of 0.15 eV, a shifted 3×3 mesh, and the Coulomb kernel cut off across the vacuum. The PAW files are Si_GW, Co, Al_GW, C, H and O. Each energy is the difference of two self-consistent total energies, with and without the hole (ΔSCF). The hole is spherical and has no spin, and the rest of the core is frozen. The runs have no spin. The electron goes to the Fermi level. Our own classical correction, for a charge and its mirror image with the calculated dipole, takes out the repulsion of the hole's periodic images. Charges are Bader's, from critic2, and count the hole's own. They're only a rough guide to a shift, since a hole makes its atom's basin swell, and the border between two atoms of one element moves easily. So a species' gain of Bader electrons overstates what the hole draws from the slab, most of all where its atom is bonded to the surface. A bond here is a distance within about 0.4 Å of the sum of two covalent radii. For H that is 0.3 Å, so a line's fragment may be named without an H that bridges to the surface.", "scale": "The calculation gives only differences, so each functional is made to match one measured line of each element, which no shift depends on: Al 2p3/2 at 72.7 eV from the Fermi level in aluminium (as given by Preobrajenski et al., 2021); O 1s at 539.9 eV in H2O gas (as given by Ozaki et al., 2016); C 1s at 290.84 eV in CH4 gas (as given by Wang and Chong, 2025); Co 2p3/2 at 778.06 eV from the Fermi level in CoTe₂ (as given by Shelke et al., 2025); Si 2p3/2 at 107.1 eV in SiH4 gas (our estimate from the 107.3 eV that Ozaki et al., 2016 give for Si 2p, which we take for the doublet's centre).", "known_errors": "Our lab check was on faces of metals, clean and with atoms or small molecules. r²SCAN missed 19 measured shifts of the substrate's own top atoms by 0.07 eV on average, or 20% of their mean size (RPBE by 0.06 eV and PBEsol by 0.06 eV), and by 0.1 at most, and had the right sign in 15 of the 15 of 0.2 eV or more. It missed 34 binding energies by 0.20 eV on average, or 0.05% (RPBE by 0.26 eV and PBEsol by 0.27 eV), and by 0.7 at most. In a change of those from one species or surface to another it missed by 0.29 eV, or 23% of the changes' mean size. That met our own marks. It had no case like this one, with such a species on this sort of substrate, so these values' errors may be larger. The scale of Al and Co is set in a metallic crystal, and carries over to other materials less well. On such scales r²SCAN's binding energies of gases were off from measurements by -0.1 to +0.1 eV for Sn, -1.2 to -0.3 eV for Ti, -1.1 to -0.3 eV for Cr, +0.3 to +0.4 eV for Fe and +0.2 to +0.9 eV for Co (at most 0.3%), and no other element was tested. A distance between such a line and another element's has that error too, and shifts between like compounds should be surer. On the molecules by which we chose the PAW files, r²SCAN's shifts differed on average from those of all-electron PySCF, whose whole core relaxes, by 0.15 eV for Al (6%; 6 molecules; 0.09 eV in the final-state part alone), 0.03 eV for O (2%; 8 molecules; 0.05 eV in the final-state part alone), 0.05 eV for C (1%; 10 molecules; 0.03 eV in the final-state part alone), 0.04 eV for Co (5%; 2 molecules; 0.17 eV in the final-state part alone) and 0.18 eV for Si (7%; 6 molecules; 0.11 eV in the final-state part alone). In tests on Al, Cu or Ru, a line moved by 0.02 eV on average and 0.07 at most with the holes twice as far apart, at the same coverage (6 holes, in PBEsol); by 0.01 eV on average and 0.02 at most with a finer k-mesh (6 holes, in PBEsol); by 0.04 eV on average and 0.14 at most with a cutoff of 600 eV and exact projectors (6 holes, in r²SCAN). At the top of a tall species the holes' distance moved one by 0.11 eV. No thicker slab of a metal was tested. No shift of a surface species from a free molecule was checked against measurements, and such a one also has the error of the face's vacuum level. The lines are for this coverage, and include the field of the species in the other cells. In three PBEsol tests outside metals, a quarter of the coverage moved a line by 0.14 to 0.37 eV, or 14 to 27% of the species' change to the vacuum level. A line also depends on its structure: bonds 0.02 Å shorter moved one molecule's Hf 4f by 0.22 eV.", "substrate": {"about": "Its own lines are of a hole in a supercell of 81 atoms of the bulk crystal, at the slab's calculated lattice. The scales' crystals have lattices of their own, so even a pure metal's line can differ a little from the one that sets its scale.", "binding_energy_eV": {"Co 2p3/2": {"r²SCAN": 778.54, "RPBE": 778.61, "PBEsol": 778.59}, "Si 2p3/2": {"r²SCAN": 99.39, "RPBE": 99.5, "PBEsol": 99.58}}, "clean_face's_work_function_eV": {"r²SCAN": 5.29, "RPBE": 5.06, "PBEsol": 5.2}, "work_function_with_the_species_in_r²SCAN_eV": 4.1}, "lines": [{"line": "Al 2p3/2", "atom": "Al1", "which_is": "Al in C4H10AlO, bonded to O and C, and to Co of the surface", "atoms_like_it_with_itself": 1, "bond_lengths_ang": {"O": [1.86], "C": [1.94], "surface Co": [2.33]}, "height_over_the_clean_face's_outermost_heavy_atom_ang": 1.7, "binding_energy_eV": {"r²SCAN": 73.27, "RPBE": 73.3, "PBEsol": 73.27}, "shifts": [{"from": "free AlMe2(OiPr)'s Al bonded to O and 2 C", "eV": {"r²SCAN": -0.88, "RPBE": -0.99, "PBEsol": -0.9}, "initial-state_part_in_r²SCAN_eV": 2.14, "final-state_part_in_r²SCAN_eV": -3.02}], "in_r²SCAN": {"bader_charge_without_and_with_the_hole_e": [2.11, 1.32], "species'_gain_of_bader_electrons_with_the_hole": 1.57, "correction_for_the_hole's_images_already_included_eV": -0.01}}, {"line": "O 1s", "atom": "O2", "which_is": "O in C4H10AlO, bonded to C and Al, and to Si of the surface", "atoms_like_it_with_itself": 1, "bond_lengths_ang": {"C": [1.49], "Al": [1.86], "surface Si": [1.79]}, "height_over_the_clean_face's_outermost_heavy_atom_ang": 1.7, "binding_energy_eV": {"r²SCAN": 532.39, "RPBE": 532.37, "PBEsol": 532.53}, "shifts": [{"from": "free AlMe2(OiPr)'s O bonded to C and Al", "eV": {"r²SCAN": 0.89, "RPBE": 0.73, "PBEsol": 0.81}, "initial-state_part_in_r²SCAN_eV": 3.42, "final-state_part_in_r²SCAN_eV": -2.53}], "in_r²SCAN": {"bader_charge_without_and_with_the_hole_e": [-1.47, -0.9], "species'_gain_of_bader_electrons_with_the_hole": 0.45, "correction_for_the_hole's_images_already_included_eV": -0.04}}, {"line": "C 1s", "atom": "C3", "which_is": "C in CH3, bonded to 3 H, and to Si of the surface", "atoms_like_it_with_itself": 1, "bond_lengths_ang": {"H": [1.09, 1.09, 1.09], "surface Si": [1.89]}, "height_over_the_clean_face's_outermost_heavy_atom_ang": 1.9, "binding_energy_eV": {"r²SCAN": 283.4, "RPBE": 283.49, "PBEsol": 283.51}, "shifts": [{"from": "free AlMe2(OiPr)'s C bonded to 3 H and Al", "eV": {"r²SCAN": -0.88, "RPBE": -1.02, "PBEsol": -0.96}, "initial-state_part_in_r²SCAN_eV": 1.67, "final-state_part_in_r²SCAN_eV": -2.55}], "in_r²SCAN": {"bader_charge_without_and_with_the_hole_e": [-0.71, -1.37], "species'_gain_of_bader_electrons_with_the_hole": 0.43, "correction_for_the_hole's_images_already_included_eV": -0.03}}, {"line": "C 1s", "atom": "C4", "which_is": "C in C4H10AlO, bonded to H, O and 2 C", "atoms_like_it_with_itself": 1, "bond_lengths_ang": {"H": [1.09], "O": [1.49], "C": [1.51, 1.51]}, "height_over_the_clean_face's_outermost_heavy_atom_ang": 2.7, "binding_energy_eV": {"r²SCAN": 286.46, "RPBE": 286.42, "PBEsol": 286.49}, "shifts": [{"from": "free AlMe2(OiPr)'s C bonded to H, O and 2 C", "eV": {"r²SCAN": -0.15, "RPBE": -0.31, "PBEsol": -0.25}, "initial-state_part_in_r²SCAN_eV": 1.96, "final-state_part_in_r²SCAN_eV": -2.11}], "in_r²SCAN": {"bader_charge_without_and_with_the_hole_e": [0.38, -0.65], "species'_gain_of_bader_electrons_with_the_hole": 0.49, "correction_for_the_hole's_images_already_included_eV": -0.08}}, {"line": "C 1s", "atom": "C5", "which_is": "C in C4H10AlO, bonded to 3 H and Al", "atoms_like_it_with_itself": 1, "bond_lengths_ang": {"H": [1.09, 1.09, 1.09], "Al": [1.94]}, "height_over_the_clean_face's_outermost_heavy_atom_ang": 3.5, "binding_energy_eV": {"r²SCAN": 283.75, "RPBE": 283.85, "PBEsol": 283.89}, "shifts": [{"from": "free AlMe2(OiPr)'s C bonded to 3 H and Al", "eV": {"r²SCAN": -0.54, "RPBE": -0.66, "PBEsol": -0.59}, "initial-state_part_in_r²SCAN_eV": 1.34, "final-state_part_in_r²SCAN_eV": -1.88}], "in_r²SCAN": {"bader_charge_without_and_with_the_hole_e": [-0.74, -1.36], "species'_gain_of_bader_electrons_with_the_hole": 0.57, "correction_for_the_hole's_images_already_included_eV": -0.15}}, {"line": "C 1s", "atom": "C6", "which_is": "C in C4H10AlO, bonded to 3 H and C", "atoms_like_it_with_itself": 2, "bond_lengths_ang": {"H": [1.09, 1.09, 1.09], "C": [1.51]}, "height_over_the_clean_face's_outermost_heavy_atom_ang": 3.6, "doubt": "With a hole in every cell the work function is under 2 eV, so the species probably draws too many electrons. In one such test, putting the holes twice as far apart cut those by 30%, and the line by 0.11 eV.", "binding_energy_eV": {"r²SCAN": 285.16, "RPBE": 285.25, "PBEsol": 285.2}, "shifts": [{"from": "free AlMe2(OiPr)'s C bonded to 3 H and C", "eV": {"r²SCAN": 0.16, "RPBE": 0.05, "PBEsol": 0.08}, "initial-state_part_in_r²SCAN_eV": 1.7, "final-state_part_in_r²SCAN_eV": -1.54}], "in_r²SCAN": {"bader_charge_without_and_with_the_hole_e": [0.04, -1.1], "species'_gain_of_bader_electrons_with_the_hole": 0.39, "correction_for_the_hole's_images_already_included_eV": -0.19}}, {"line": "Co 2p3/2", "atom": "Co7", "which_is": "surface Co bonded to 7 Si, and to Al of the species", "atoms_like_it_with_itself": 1, "bond_lengths_ang": {"Si": "2.27 to 2.32", "species Al": [2.33]}, "height_over_the_clean_face's_outermost_heavy_atom_ang": -0.6, "binding_energy_eV": {"r²SCAN": 778.52, "RPBE": 778.58, "PBEsol": 778.57}, "shifts": [{"from": "the substrate's own line", "eV": {"r²SCAN": -0.02, "RPBE": -0.02, "PBEsol": -0.02}, "initial-state_part_in_r²SCAN_eV": 0.05, "final-state_part_in_r²SCAN_eV": -0.07}], "in_r²SCAN": {"bader_charge_without_and_with_the_hole_e": [-1.65, -1.23], "correction_for_the_hole's_images_already_included_eV": 0.0}}, {"line": "Si 2p3/2", "atom": "Si8", "which_is": "surface Si bonded to 3 Co and 3 Si, and to C of the species", "atoms_like_it_with_itself": 1, "bond_lengths_ang": {"Co": [2.32, 2.32, 2.33], "Si": [2.57, 2.58, 2.59], "species C": [1.89]}, "height_over_the_clean_face's_outermost_heavy_atom_ang": 0.0, "binding_energy_eV": {"r²SCAN": 99.0, "RPBE": 99.11, "PBEsol": 99.21}, "shifts": [{"from": "the substrate's own line", "eV": {"r²SCAN": -0.39, "RPBE": -0.38, "PBEsol": -0.36}, "initial-state_part_in_r²SCAN_eV": -0.4, "final-state_part_in_r²SCAN_eV": 0.01}], "in_r²SCAN": {"bader_charge_without_and_with_the_hole_e": [1.06, 0.02], "correction_for_the_hole's_images_already_included_eV": 0.0}}, {"line": "Si 2p3/2", "atom": "Si9", "which_is": "surface Si bonded to 3 Co and 3 Si, and to O of the species", "atoms_like_it_with_itself": 1, "bond_lengths_ang": {"Co": [2.26, 2.28, 2.28], "Si": [2.57, 2.58, 2.6], "species O": [1.79]}, "height_over_the_clean_face's_outermost_heavy_atom_ang": -0.1, "binding_energy_eV": {"r²SCAN": 99.72, "RPBE": 99.79, "PBEsol": 99.87}, "shifts": [{"from": "the substrate's own line", "eV": {"r²SCAN": 0.33, "RPBE": 0.3, "PBEsol": 0.3}, "initial-state_part_in_r²SCAN_eV": 0.29, "final-state_part_in_r²SCAN_eV": 0.04}], "in_r²SCAN": {"bader_charge_without_and_with_the_hole_e": [1.03, 0.17], "correction_for_the_hole's_images_already_included_eV": 0.0}}], "agreement_of_the_functionals": {"shifts_whose_sign_they_agree_on": 7, "shifts_whose_sign_they_disagree_on": 0, "other_shifts_within_0.1_eV_of_zero_in_one_or_more": 2, "their_mean_span": "0.10 eV, or 20% of the shifts' mean size"}, "clean_face's_top_atoms'_binding_energies_in_r²SCAN_eV": ["Si bonded to 3 Co and 3 Si, 0.0 Å deep: 98.54", "Co bonded to 7 Si, 0.7 Å deep: 778.24", "Si bonded to 4 Co and 3 Si, 1.4 Å deep: 99.23", "Si bonded to 4 Co, 2.9 Å deep: 99.33"], "structure": {"about": "In Å, with z along the outward normal. The atoms with lines are numbered, and the rest of the species and the slab's nearest atoms follow.", "cell_ang": [[11.259, 0.0, 0.0], [-5.629, 9.75, 0.0], [0.0, 0.0, 22.0]], "atoms": ["Al1 0.00 0.00 0.00", "O2 -0.01 1.86 0.03", "C3 3.89 2.15 0.18", "C4 -0.34 2.92 1.01", "C5 0.07 -0.80 1.77", "C6 0.85 3.16 1.90", "Co7 0.02 -0.05 -2.33", "Si8 3.78 2.14 -1.71", "Si9 0.01 2.15 -1.74", "H 4.80 1.63 0.47", "H 3.93 3.18 0.55", "H 3.04 1.63 0.61", "H 0.29 -1.87 1.67", "H -0.88 -0.71 2.30", "H 0.85 -0.36 2.39", "C -1.60 2.51 1.74", "H 0.61 3.95 2.62", "H 1.71 3.48 1.32", "H 1.10 2.26 2.46", "H -0.54 3.81 0.40", "H -2.41 2.30 1.04", "H -1.42 1.63 2.36", "H -1.92 3.33 2.40", "Co -1.85 3.23 -2.43", "Si -1.87 -1.11 -1.65", "Si 1.92 -1.11 -1.69", "Co 1.88 3.23 -2.50", "Si -1.85 1.03 -3.12", "Si 0.02 -2.21 -3.13", "Si 1.90 1.03 -3.09", "Si 0.01 -0.03 -4.65", "Co 3.77 -0.07 -2.43", "Co 5.67 3.24 -2.48", "Si 5.64 1.04 -3.10", "Si 3.78 4.32 -3.11", "Si 0.01 4.34 -3.14", "Si -1.87 5.38 -1.70", "Si -3.73 2.16 -1.79", "Si 1.89 5.37 -1.73"]}, "run_times": ["the ground state of a slab in VASP, in PBEsol and then RPBE and then r²SCAN (101 atoms): 2,497 s on 16 vCPUs (AMD EPYC).", "a core hole of a slab in VASP, in PBEsol and then RPBE and then r²SCAN, 9 runs (101 atoms): 991 to 1,917 s each on 16 vCPUs (AMD EPYC, Intel Xeon)."]}